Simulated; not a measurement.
{"formula": "La2GaGe", "space_group": "P2_1/m", "property": "magnetic ground state among collinear orders", "method": {"name": "r²SCAN", "program": "dft", "known_error": "On metals with no moment on V to Ni or in an f shell in our tests, it told rightly whether a magnet has a net moment or is an antiferromagnet in 4 of 7, gave moments to 7 of 18 that have no magnetic order, and made weak magnets' moments several times too large. Its competing phases and elements may have used any of our builds. Put on one zero, their energies agreed within 0.13 meV per atom in nine of ten, but about one magnetic run in fifty ended in another state."}, "notes": ["The moments are spins alone, and a site's is that within a sphere whose radius is about 0.4 of its atom's shortest bond.", "A label such as La1 counts that element's sites, in the structure's order.", "r²SCAN can give a metal moments that are too large, or that the real one lacks, and can choose the wrong order."], "caution": "Some of these results are doubtful; see the notes after them.", "values": {"magnetic_order": "antiferromagnetic", "kind_of_order_is_decided_in_this_method": false, "net_moment_μB_per_formula_unit": 0.0, "site_moments_μB": {"La1": [0.07, -0.07], "La2": [0.18, -0.18]}, "list_of_orders": [{"order": "parallel spins", "energy_meV_per_magnetic_atom": 0}, {"order": "the ground state's order", "energy_meV_per_magnetic_atom": 2.4}, {"order": "another order", "energy_meV_per_magnetic_atom": 3.9}, {"order": "parallel spins (0.1 μB on La)", "energy_meV_per_magnetic_atom": 10.6}, {"order": "spins opposed in all of the La1–La1 pairs at 3.84 Å", "energy_meV_per_magnetic_atom": 17.8}]}, "structure": {"cell": {"a": 6.195, "b": 4.187, "c": 8.954, "beta": 108.24}, "sites": [["La", "2e", 0.211, 0.25, 0.4281], ["La", "2e", 0.7118, 0.25, 0.9302], ["Ga", "2e", 0.6465, 0.25, 0.2843], ["Ge", "2e", 0.1435, 0.25, 0.7854]], "relaxed_in": "r²SCAN", "starting_structure": "a calculated one from the Alexandria database"}, "ground_state": {"method": "r²SCAN", "program": "dft", "energy_above_hull_meV_per_atom": 25}, "notes_on_the_results": {"notes": ["By their coarse meshes of k-points, the list's energies can be several meV off.", "The magnetic order is undecided, since the lowest states are too close to rank with confidence. One of them has a net moment of 1.0 μB per formula unit, and the values are for another. Spins are parallel out to 7.48 Å, and opposed in all of the La2–La2 pairs at 7.61 Å and in none at 8.37 Å. The spins form (001) layers 1.2 to 7.3 Å apart, two up and two down.", "This is the lowest state found from 27 collinear starts. The list's distances and energies, per magnetic atom, are from rougher runs with fewer k-points, on the structure relaxed from parallel spins. With the two compared states relaxed and with the full k-points, this state lies 1.4 meV per magnetic atom below parallel spins. The list leaves out further states, from +14.7 up. The atoms that count as magnetic here are half of the La."]}}